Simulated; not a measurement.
{"material": "Na2Ba", "space_group": "P6_3/mmc (194)", "method": "Plane-wave PAW DFT in our DFT code, on a perfect, fully ordered crystal, which may really be disordered, or stable only at another pressure or temperature. The main method, r²SCAN, relaxed it at 0 K within its space group, and searched its primitive cell for a lower electronic or magnetic state. Its Fermi surface is in r²SCAN, PBEsol, LAK (the meta-GGA of Lebeda, Aschebrock and Kümmel), HSE06 and r²SCAN with spin–orbit coupling, all from that structure and any moments, with no further search. Spin–orbit coupling is left out unless it's named. The interpolated bands were cut into sheets at a row of energies, for a thermal mean at 295 K, and Chambers's formula was summed over the electrons' semiclassical orbits on them, without magnetic breakdown. Except in any section on phonons, the scattering isn't calculated. Every state is assumed to have either the same mean free path λ or the same relaxation time, whose size then cancels from the weak-field Hall coefficient. In r²SCAN, PBEsol, LAK, HSE06 and r²SCAN with spin–orbit coupling the sheets are the program's coarser ones, since the run with the usual ones failed. The Hall tensors for assumed scattering in r²SCAN, PBEsol, LAK, HSE06 and r²SCAN with spin–orbit coupling, at 295 K, and any bands' parts of them, come instead from further runs, in which our own code summed the weak-field limit of Chambers's formula over the sheets' triangles, with no orbits. Those sheets were cut at the usual accuracy.", "definitions": "The Hall tensor R is that of E = (R B) × J, and is negative for electrons. Its mean is a third of its trace. The Hall density is 1/|eR|, from that mean, and counts the carriers only for a single round pocket. ρλ is the resistivity times an equal path, and its mean is that of the mean conductivity. The Hall mobility is the size of the mean R over the mean resistivity, so in an anisotropic metal it mixes directions. It's left out where the anisotropy is extreme, or puts it above the mobility for every choice of axes. The ballistic conductance is per area of the named plane. x lies along a, y in the plane of a and b, and z at right angles to both.", "tests": "Our tests, as shares of a Hall tensor's largest component (or of 0.5e-10 m³/C, if that is more), for assumed scattering: in the main method, finer meshes and sheets moved about 4,000 metals' tensors at 0 K by a median 0.3%, about one in 100 by over 10%, and the worst by 56%. Our own sum over the triangles stands in for the orbits where the usual sheets failed, where ρλ differs over tenfold between directions, or where the tensors at 0 and 295 K lie very far apart. In PBEsol, VASP with BoltzTraP2 repeated 131 cells of up to 8 atoms within a median 2.5% for equal paths and 5% for equal times, though a tenth were over about 20% off, and the worst 73%. The finer settings moved the mean transverse magnetoresistance at 100 T nm by a median 0.3% of itself and up to 20%, where it's over 0.001%. HSE06's k-mesh is twice as coarse as the others', and neither it nor the phonons' meshes were tested.", "lab_check": "Our Hall coefficients missed their lab check, which was fixed beforehand for equal paths. In 15 nonmagnetic compounds at room temperature, two of them silicides and none an aluminide, the main method's differed from the measured ones by a median 59%, with one sign wrong, and 5 of 14 elements' signs were wrong too. For equal times the compounds' differed by 57%, with no sign wrong. With the phonons' own scattering they differed by 39%, with no sign wrong, in the 14 that gave a value. Most of the measurements are of films or were read off figures, and three doubtful ones were left out. Other studies of three of our worst misses, which we looked for only afterwards, differ from those used by up to tenfold and lie nearer to ours, so these figures may overstate our errors up to twofold.", "series": ["Crystals in P6_3/mmc with 2+6 Na and 4 X in the primitive cell: Hall coefficients"], "doubts": ["Some of these results are doubtful; see the notes after them."], "with_the_phonons'_scattering": "Its phonons weren't calculated, so its stability is unchecked too.", "Hall_coefficient_at_295_K_for_assumed_scattering_1e-10_m3_C": {"r²SCAN": {"equal_mean_free_paths": {"field along a": -12.7, "field along c": -9.62, "mean": -11.7}, "equal_relaxation_times": {"field along a": -7.5, "field along c": -5.09, "mean": -6.7}}, "PBEsol": {"equal_mean_free_paths": {"field along a": -16.9, "field along c": -5.99, "mean": -13.3}, "equal_relaxation_times": {"field along a": -9.29, "field along c": -3.36, "mean": -7.31}}, "LAK": {"equal_mean_free_paths": {"field along a": -7.51, "field along c": -11.7, "mean": -8.92}, "equal_relaxation_times": {"field along a": -3.57, "field along c": -6.46, "mean": -4.53}}, "HSE06": {"equal_mean_free_paths": {"field along a": -5.83, "field along c": -10.2, "mean": -7.3}, "equal_relaxation_times": {"field along a": -4.66, "field along c": -4.33, "mean": -4.55}}, "r²SCAN with spin–orbit coupling": {"equal_mean_free_paths": {"field along a": -12.3, "field along c": -9.96, "mean": -11.5}, "equal_relaxation_times": {"field along a": -7.2, "field along c": -5.22, "mean": -6.54}}}, "its_mean_for_equal_paths": {"sign": "All 5 methods with a value have it negative, though they share that assumption.", "range_across_methods_1e-10_m3_C": 6.0, "as_percent_of_their_mean_size": 57.0}, "from_that_mean": {"r²SCAN": {"sign": "as of electrons", "Hall_density_1e22_per_cm3": 0.534, "Hall_density_per_atom": 0.251, "Hall_mobility_for_each_nm_of_path_cm2_V_s": 3.05}, "PBEsol": {"sign": "as of electrons", "Hall_density_1e22_per_cm3": 0.471, "Hall_density_per_atom": 0.222, "Hall_mobility_for_each_nm_of_path_cm2_V_s": 3.3}, "LAK": {"sign": "as of electrons", "Hall_density_1e22_per_cm3": 0.7, "Hall_density_per_atom": 0.329, "Hall_mobility_for_each_nm_of_path_cm2_V_s": 2.36}, "HSE06": {"sign": "as of electrons", "Hall_density_1e22_per_cm3": 0.855, "Hall_density_per_atom": 0.403, "Hall_mobility_for_each_nm_of_path_cm2_V_s": 2.07}, "r²SCAN with spin–orbit coupling": {"sign": "as of electrons", "Hall_density_1e22_per_cm3": 0.541, "Hall_density_per_atom": 0.255, "Hall_mobility_for_each_nm_of_path_cm2_V_s": 3.0}}, "by_band_in_r²SCAN_for_equal_paths": {"about": "The bands near the Fermi level, upwards in energy, but for those with next to no part. Two that a screw axis sticks together on a face of the zone count as one.", "bands": [{"percent_of_the_conductivity": 4.3, "part_of_the_mean_Hall_coefficient_1e-10_m3_C": 2.29}, {"percent_of_the_conductivity": 33.6, "part_of_the_mean_Hall_coefficient_1e-10_m3_C": 17.4}, {"percent_of_the_conductivity": 62.0, "part_of_the_mean_Hall_coefficient_1e-10_m3_C": -31.4}]}, "magnetoresistance": {"about": "The rise of the resistivity in a field, in % and to no finer than 0.001, for equal paths. It depends only on the field times the path. A mean is over fields and currents along x, y and z. These values have no lab check.", "transverse_mean": {"r²SCAN": {"100 T nm": 6.0, "1000 T nm": 120.0}, "PBEsol": {"100 T nm": 5.5, "1000 T nm": 110.0}, "LAK": {"100 T nm": 6.4, "1000 T nm": 110.0}, "HSE06": {"100 T nm": 5.6, "1000 T nm": 110.0}, "r²SCAN with spin–orbit coupling": {"100 T nm": 6.2, "1000 T nm": 120.0}}, "longitudinal_mean": {"r²SCAN": {"100 T nm": 2.5, "1000 T nm": 26.0}, "PBEsol": {"100 T nm": 2.5, "1000 T nm": 28.0}, "LAK": {"100 T nm": 2.4, "1000 T nm": 24.0}, "HSE06": {"100 T nm": 2.3, "1000 T nm": 24.0}, "r²SCAN with spin–orbit coupling": {"100 T nm": 2.3, "1000 T nm": 23.0}}, "in_r²SCAN_at_100_T_nm": {"field along x": {"current along x": 2.5, "current along y": 5.4, "current along z": 8.5}, "field along y": {"current along x": 5.4, "current along y": 2.5, "current along z": 8.3}, "field along z": {"current along x": 4.1, "current along y": 4.1, "current along z": 2.4}}}, "Fermi_surface": {"r²SCAN": {"rho_lambda_1e-16_ohm_m2": {"along a": 33.3, "along c": 55.5, "mean": 38.4}, "mean_speed_1e5_m_s": 3.75, "ballistic_conductance_1e15_S_m2": {"(0001)": 0.141, "(10-10)": 0.205, "(11-20)": 0.211, "(10-11)": 0.202}}, "PBEsol": {"rho_lambda_1e-16_ohm_m2": {"along a": 37.5, "along c": 46.6, "mean": 40.1}, "mean_speed_1e5_m_s": 3.33, "ballistic_conductance_1e15_S_m2": {"(0001)": 0.16, "(10-10)": 0.188, "(11-20)": 0.193, "(10-11)": 0.191}}, "LAK": {"rho_lambda_1e-16_ohm_m2": {"along a": 32.1, "along c": 58.3, "mean": 37.8}, "mean_speed_1e5_m_s": 4.0, "ballistic_conductance_1e15_S_m2": {"(0001)": 0.131, "(10-10)": 0.211, "(11-20)": 0.217, "(10-11)": 0.207}}, "HSE06": {"rho_lambda_1e-16_ohm_m2": {"along a": 29.7, "along c": 56.7, "mean": 35.3}, "mean_speed_1e5_m_s": 4.35, "ballistic_conductance_1e15_S_m2": {"(0001)": 0.141, "(10-10)": 0.228, "(11-20)": 0.236, "(10-11)": 0.221}}, "r²SCAN with spin–orbit coupling": {"rho_lambda_1e-16_ohm_m2": {"along a": 33.2, "along c": 56.5, "mean": 38.5}, "mean_speed_1e5_m_s": 3.73, "ballistic_conductance_1e15_S_m2": {"(0001)": 0.138, "(10-10)": 0.205, "(11-20)": 0.211, "(10-11)": 0.202}}}, "at_0_K": {"Hall_coefficient_1e-10_m3_C": {"r²SCAN": {"equal_mean_free_paths": {"field along a": -23.1, "field along c": -10.8, "mean": -19.0}, "equal_relaxation_times": {"field along a": -14.0, "field along c": -6.42, "mean": -11.5}}, "PBEsol": {"equal_mean_free_paths": {"field along a": -22.3, "field along c": -7.54, "mean": -17.4}, "equal_relaxation_times": {"field along a": -15.5, "field along c": -5.66, "mean": -12.2}}}, "largest_change_of_a_component_with_finer_meshes_and_sheets_in_r²SCAN": {"equal_mean_free_paths": {"1e-10_m3_C": 0.14, "percent_of_the_largest_component": 0.6}, "equal_relaxation_times": {"1e-10_m3_C": 0.12, "percent_of_the_largest_component": 0.9}}}, "copper_calculated_likewise": {"Hall_coefficient_at_295_K_1e-10_m3_C": {"with_the_phonons'_scattering": {"r²SCAN": -0.399, "PBEsol": -0.389, "RPBE": -0.477}, "equal_mean_free_paths": {"r²SCAN": -0.357, "PBEsol": -0.358, "LAK": -0.35, "HSE06": -0.375}, "equal_relaxation_times": {"r²SCAN": -0.452, "PBEsol": -0.453, "LAK": -0.444, "HSE06": -0.472}}, "transverse_magnetoresistance_at_100_T_nm_percent": {"r²SCAN": 0.027, "PBEsol": 0.027, "LAK": 0.027, "HSE06": 0.028}}, "structure_in_r²SCAN": {"conventional_cell": {"lengths_A": [7.3928, 7.3928, 11.9359], "angles_deg": [90.0, 90.0, 120.0]}, "primitive_vectors_A": [[7.3928, 0.0, 0.0], [-3.6964, 6.4024, 0.0], [0.0, 0.0, 11.9359]], "fractional_sites": [["Na", 0.0, 0.0, 0.0], ["Na", 0.0, 0.0, 0.5], ["Na", 0.1684, 0.3368, 0.25], ["Na", 0.6632, 0.8316, 0.25], ["Na", 0.1684, 0.8316, 0.25], ["Na", 0.8316, 0.6632, 0.75], ["Na", 0.3368, 0.1684, 0.75], ["Na", 0.8316, 0.1684, 0.75], ["Ba", 0.3333, 0.6667, 0.561], ["Ba", 0.6667, 0.3333, 0.061], ["Ba", 0.6667, 0.3333, 0.439], ["Ba", 0.3333, 0.6667, 0.939]]}, "notes_on_the_results": {"doubts": ["In r²SCAN the search couldn't confirm that it has no lower, magnetic state.", "In HSE06 the program warned of a possible lower state, with a gap or unpaired spins, though true metals can get that warning too. None was searched for.", "In r²SCAN its bands' parts of the mean Hall coefficient for equal paths nearly cancel, so unequal scattering could change even its sign."]}, "run_times": ["r²SCAN relaxation of the crystal, with a search for lower electronic states, in our DFT code (12 atoms): 440 s on 32 vCPUs (Intel Xeon).", "r²SCAN Fermi sheets at 295 K, with their orbits in a magnetic field, in our DFT code, in which at least one calculation stopped for want of memory: 130 s on 16 vCPUs (Intel Xeon).", "r²SCAN Fermi sheets at 295 K, with their orbits in a magnetic field, in our DFT code (12 atoms): 71 s on 16 vCPUs (Intel Xeon).", "r²SCAN Fermi sheets at 0 K, with their orbits in a magnetic field, in our DFT code, 2 runs (12 atoms): 41 to 93 s each on 16 vCPUs (AMD EPYC 9755, Intel Xeon).", "PBEsol Fermi sheets at 295 K, with their orbits in a magnetic field, in our DFT code, in which at least one calculation stopped for want of memory: 39 s on 16 vCPUs (AMD EPYC).", "PBEsol Fermi sheets at 295 K, with their orbits in a magnetic field, in our DFT code (12 atoms): 46 s on 16 vCPUs (Intel Xeon).", "PBEsol Fermi sheets at 0 K, with their orbits in a magnetic field, in our DFT code (12 atoms): 24 s on 16 vCPUs (AMD EPYC).", "LAK Fermi sheets at 295 K, with their orbits in a magnetic field, in our DFT code, in which at least one calculation stopped for want of memory: 42 s on 16 vCPUs (AMD EPYC).", "LAK Fermi sheets at 295 K, with their orbits in a magnetic field, in our DFT code (12 atoms): 93 s on 16 vCPUs (Intel Xeon).", "HSE06 Fermi sheets at 295 K, with their orbits in a magnetic field, in our DFT code, in which at least one calculation stopped for want of memory: 96 s on 16 vCPUs (Intel Xeon).", "HSE06 Fermi sheets at 295 K, with their orbits in a magnetic field, in our DFT code (12 atoms): 99 s on 16 vCPUs (Intel Xeon).", "r²SCAN with spin–orbit coupling Fermi sheets at 295 K, with their orbits in a magnetic field, in our DFT code, in which at least one calculation stopped for want of memory: 359 s on 16 vCPUs (Intel Xeon).", "r²SCAN with spin–orbit coupling Fermi sheets at 295 K, with their orbits in a magnetic field, in our DFT code (12 atoms): 123 s on 16 vCPUs (AMD EPYC 9755).", "r²SCAN Fermi sheets at 295 K, for the sum over their triangles, in our DFT code (12 atoms): 337 s on 16 vCPUs (Intel Xeon).", "PBEsol Fermi sheets at 295 K, for the sum over their triangles, in our DFT code (12 atoms): 156 s on 16 vCPUs (AMD EPYC).", "LAK Fermi sheets at 295 K, for the sum over their triangles, in our DFT code (12 atoms): 129 s on 16 vCPUs (AMD EPYC).", "HSE06 Fermi sheets at 295 K, for the sum over their triangles, in our DFT code (12 atoms): 337 s on 16 vCPUs (Intel Xeon).", "r²SCAN with spin–orbit coupling Fermi sheets at 295 K, for the sum over their triangles, in our DFT code (12 atoms): 1,061 s on 16 vCPUs (Intel Xeon)."]}